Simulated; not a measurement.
{"formula": "Nb2W3Mo", "space_group": "Cmmm", "property": "Bader charges", "method": {"name": "r²SCAN, with Bader's analysis of the density", "program": "our DFT code", "known_error": "In our tests on over 100 crystals, our DFT code's and VASP's mean charges of an element differed by 0.01 e in the median, and by about 0.3 e at most, in perchlorates, where our DFT code's match a calculation with all the electrons."}, "notes": ["Sites are numbered by element in the order of the structure's list, and are given only where an element's atoms differ by 0.05 e or more.", "A Bader charge is not an oxidation state: in a salt it's usually smaller, and in an alloy it also counts how the atoms share the space.", "Our own script averages the atoms' charges, and gives any maximum of the density on a bond between two like atoms of a non-metal or metalloid to those atoms.", "Electrons between the atoms, as in an electride, count as an atom's unless the density has a maximum there.", "The values leave out spin–orbit coupling."], "structure": {"cell": {"a": 4.529, "b": 13.583, "c": 6.418}, "sites": [["Nb", "2a", 0, 0, 0], ["Nb", "2d", 0, 0, 0.5], ["Nb", "4i", 0, 0.3331, 0], ["W", "4l", 0, 0.5, 0.2532], ["W", "8n", 0, 0.168, 0.2544], ["Mo", "4j", 0, 0.333, 0.5]], "relaxed_in": "r²SCAN", "starting_structure": "a calculated one from the Alexandria database"}, "values": {"mean_charges_e": {"Nb": 0.71, "W": -0.48, "Mo": 0.03}, "charges_of_unlike_sites_e": {"W1": -0.53, "W2": -0.46}, "mean_basin_volumes_Å3": {"Nb": 14.0, "W": 18.4, "Mo": 15.6}}, "ground_state": {"method": "r²SCAN", "program": "our DFT code", "energy_above_hull_meV_per_atom": 35, "magnetic_order": "none"}, "run_times": {"this_property": ["Our DFT code, r²SCAN single point with Bader charges (12 atoms, 432 k-points): 80 s on 4 vCPUs (Intel Xeon)."]}}